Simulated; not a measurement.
{"formula": "Ca3Cu2Au4", "space_group": "C2/m", "property": "orbital make-up of the electronic states", "method": {"name": "r²SCAN, with Löwdin's projections of the states", "program": "our DFT code", "known_error": "In our tests on 61 crystals, our DFT code and VASP agreed within 0.05 eV on a centre and 1 point on a share nine times in ten, but another choice of orbitals often changes a share by 10 to 60% of itself, and typically moves a centre by 0.1 eV, or by 0.3 for an early metal's d and 0.7 for a metal's p."}, "notes": ["Our DFT code projects the states on free atoms' orbitals, made orthogonal by Löwdin's method, and our own script averages over energy, so counts and shares are approximate.", "A shell's centre is the mean energy of the middle 80% of its filled states, over all its element's atoms, and its marks are the means around their 10% and 90% points. Its count includes its share of the bonds, so a formally empty shell has one too.", "Energies are from the Fermi level, and states are counted down to −12 eV. A shell may have gaps between its marks, so its centre is a mean and needn't be a level. Weight in a distant band can pull a mark far out, and the centre too.", "Densities of states are of both spins, and are converged to about 5%, except beside narrow peaks and in dips. Those at the Fermi level are averaged over about 0.1 eV, so beside a steep edge they take in its tail.", "The empty d shell of Ca is projected on for the shares, and not for the counts.", "The d shell of Ca is wide enough to take in part of the neighbours' states, so its weight at the Fermi level can be too high.", "These states are calculated without spin–orbit coupling, which would split Au 5d."], "caution": "Some of these results are doubtful; see the notes after them.", "structure": {"cell": {"a": 10.47, "b": 4.563, "c": 8.572, "beta": 111.32}, "sites": [["Ca", "2a", 0, 0, 0], ["Ca", "4i", 0.3581, 0, 0.3128], ["Cu", "4i", 0.3375, 0, 0.6633], ["Au", "4i", 0.0883, 0, 0.4069], ["Au", "4i", 0.2824, 0, 0.928]], "relaxed_in": "r²SCAN", "starting_structure": "a calculated one from the Alexandria database"}, "values": {"filled_shells": {"Cu 3d": {"electrons_per_atom": 9.8, "centre_eV": -2.56, "lower_mark_eV": -4.2, "upper_mark_eV": -2.0}, "Au 5d": {"electrons_per_atom": 9.8, "centre_eV": -4.8, "lower_mark_eV": -5.7, "upper_mark_eV": -3.3}}, "states_at_the_fermi_level_per_eV_per_atom": 0.33, "mean_states_per_eV_per_atom_in_ranges_from_the_fermi_level": {"−1.5 to 0 eV": 0.3, "−0.3 to 0 eV": 0.31, "0 to 0.3 eV": 0.36, "0 to 1.5 eV": 0.51}, "shares_at_the_fermi_level_percent": {"Ca 3d": 28, "Au 5d": 6, "Cu 3d": 4, "the rest": 62}, "states_at_the_fermi_level_per_eV_per_atom_of_its_element": {"Ca 3d": 0.28, "Cu 3d": 0.067, "Au 5d": 0.045}}, "ground_state": {"method": "r²SCAN", "program": "our DFT code", "energy_above_hull_meV_per_atom": 45, "magnetic_order": "none"}, "notes_on_the_results": {"notes": ["Within 1.5 eV of the Fermi level the density of states, per eV and atom and averaged over about 0.1 eV, is highest (0.60) at +0.85 eV. Within 1.5 eV of the Fermi level it is lowest (0.27) at −0.85 eV.", "The rest of the states lies in shells that aren't named, such as most elements' outer s, or in no orbital, as between the atoms. At the Fermi level it is so large that the named shells are a poor description. Most metals' empty p shells aren't projected on, so their neighbours' counts and shares take in part of that weight."]}, "run_times": {"this_property": ["Our DFT code, r²SCAN single point with density of states, 2 runs (9 atoms, 9×9×9 k-mesh, 17×17×17 k-mesh for the density of states): 97 s to 1.9 min each on 16 vCPUs (AMD EPYC).", "Of these, the runs added for the analysis of the shells (methods run: r²SCAN) used 26 vCPU-minutes.", "Of these, the runs added for the analysis of the Fermi level (methods run: r²SCAN) used 31 vCPU-minutes.", "A calculation may also rest on runs that weren't added for it."]}}